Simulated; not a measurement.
{"formula": "Rb2K3AuP2", "space_group": "P6_3/mmc", "property": "electric field gradients and quadrupole couplings", "method": {"name": "r²SCAN+rVV10", "program": "dft", "known_error": "These runs use's own PAW data, which differ from the ground state's."}, "notes": ["The gradients are for atoms at rest. Vzz is the tensor's principal value of largest size. A coupling is the size of eQVzz/h, for the isotope's tabulated quadrupole moment Q (Stone, IAEA, INDC(NDS)-0833, 2021). A site's number counts its element's sites in the structure's order.", "Spin–orbit coupling is left out, which can move the gradients at and beside Au. In our tests it moved some heavy elements' by next to nothing, and Bi's in Bi₂Se₃ by over half."], "caution": "The crystal's structure or ground state is in some doubt; see the notes after the results.", "structure": {"cell": {"a": 5.641, "c": 19.266}, "sites": [["Rb", "4f", "1/3", "2/3", 0.0492], ["K", "2c", "1/3", "2/3", 0.25], ["K", "4e", 0, 0, 0.1512], ["Au", "2d", "1/3", "2/3", 0.75], ["P", "4f", "1/3", "2/3", 0.6263]], "relaxed_in": "r²SCAN+rVV10", "starting_structure": "a calculated one, made by putting other elements into a structure from the Materials Project or the Crystallography Open Database and relaxing it with the learned potential PET-OMat"}, "values": {"sites": {"Rb": {"Vzz_1e21_V_per_m2": -1.26, "asymmetry": 0.0, "isotope": "87Rb", "quadrupole_coupling_size_MHz": 4.06, "highest_NQR_line_MHz": 2.03}, "K1": {"Vzz_1e21_V_per_m2": 2.0, "asymmetry": 0.0, "isotope": "39K", "quadrupole_coupling_size_MHz": 2.92, "highest_NQR_line_MHz": 1.46}, "K2": {"Vzz_1e21_V_per_m2": 4.33, "asymmetry": 0.0, "isotope": "39K", "quadrupole_coupling_size_MHz": 6.31, "highest_NQR_line_MHz": 3.15}, "Au": {"Vzz_1e21_V_per_m2": -63.1, "asymmetry": 0.0, "Vzz_axis": "along c (towards a neighbouring P)", "isotope": "197Au", "quadrupole_coupling_size_MHz": 834, "highest_NQR_line_MHz": 417}, "P": {"Vzz_1e21_V_per_m2": 2.47, "asymmetry": 0.0}}}, "ground_state": {"method": "r²SCAN+rVV10", "program": "dft", "energy_above_hull_meV_per_atom": 0, "magnetic_order": "none"}, "notes_on_the_results": {"notes": ["By Löwdin's projections in the DFT code, Au's d orbitals hold 9.71 electrons, and dxy + dx²−y² − (dxz + dyz)/2 − dz² is +0.22, with z along the axis of Vzz. These counts move charge from anions to cations, so they compare only between sites with like neighbours, and to about 0.03 electron. A positive imbalance makes Vzz more positive, but uneven p orbitals, which aren't counted, often outweigh it.", "The gradient at Au is less sure than the known error says. Those of linear gold(I) were 11 to 38% too small, and those of square-planar gold(III) up to 1.9 mm/s off, most of all where the measured one is near zero.", "The remaining notes are on the crystal's structure and ground state.", "At its size, the gap in r²SCAN+rVV10 is typically 20 to 40% too narrow, by our tests, and can be under half the real one."]}, "run_times": {"this_property": ["r²SCAN+rVV10 single point with electric field gradients (16 atoms, 98 k-points): 39 s on 4 vCPUs (Intel Xeon).", "r²SCAN+rVV10 single point (16 atoms, 98 k-points): 45 s on 4 vCPUs (Intel Xeon).", "Together these used 5.6 vCPU-minutes."]}}